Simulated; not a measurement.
{"formula": "Pd3Zn", "space_group": "Pmmn", "property": "plasma frequency and Fermi velocity", "method": {"name": "r²SCAN", "program": "The DFT code and BoltzTraP2 26.3.1", "known_error": "In our tests on 28 metals, its plasma frequencies missed the measured ones by 13% in the median and were mostly too high, most of all in the magnets Fe and FeSn, at 1.7 and 2.6 times the measured."}, "notes": ["BoltzTraP2 interpolated the bands from 14280 irreducible k-points. The sums over the Fermi surface are at 300 K, without spin–orbit coupling. The plasma frequency is Drude's, unscreened. All electrons are taken to have one mean free path λ, which isn't calculated. Correlations that make electrons heavier are left out."], "structure": {"origin_choice": 2, "cell": {"a": 4.493, "b": 5.516, "c": 4.702}, "sites": [["Pd", "2a", 0.25, 0.25, 0.1643], ["Pd", "4e", 0.25, 0.5024, 0.6704], ["Zn", "2b", 0.25, 0.75, 0.1696]], "relaxed_in": "r²SCAN", "starting_structure": "a calculated one from the Open Quantum Materials Database"}, "values": {"plasma_frequency_eV": 3.91, "rms_fermi_velocity_1e5_m_per_s": 3.38, "resistivity_times_mean_free_path_1e-16_ohm_m2": 13.3, "lowest_plasma_frequency_eV": 2.94, "highest_plasma_frequency_eV": 4.53, "resistivity_times_mean_free_path_along_best_axis_1e-16_ohm_m2": 9.83, "resistivity_times_mean_free_path_along_worst_axis_1e-16_ohm_m2": 22.0}, "ground_state": {"method": "r²SCAN", "program": "dft", "energy_above_hull_meV_per_atom": 31, "magnetic_order": "none"}, "notes_on_the_results": {"notes": ["The plasma frequency is 4.53 eV along b, 4.07 along a and 2.94 along c, with a root mean square of 3.91. On their own k-mesh, these sums have 0.74 states per eV and atom at the Fermi level.", "The resistivity times λ is 9.83 × 10⁻¹⁶ Ω m² along b, 12.7 along a and 22.0 along c, with a harmonic mean of 13.3.", "The remaining notes are on the crystal's structure and ground state.", "Another structure of this formula, one from the Materials Project in space group I4/mmm, lies 7 meV per atom below the crystal."]}, "run_times": {"this_property": ["r²SCAN single point with band energies (8 atoms, 360 k-points, bands at 112 k-points): 32 s on 4 vCPUs (Intel Xeon).", "r²SCAN single point with band energies, 26 runs (8 atoms, 360 k-points): from 7 s (bands at 300 k-points) to 35 s (bands at 1,056 k-points) on 16 vCPUs, summing to 7.5 min.", "BoltzTraP2, band interpolation and Boltzmann transport, 4 runs (8 atoms, 8 bands): from 8 s (112 irreducible k-points) to 30 s (1,969 irreducible k-points) on 4 vCPUs (AMD EPYC), summing to 56 s.", "BoltzTraP2, band interpolation and Boltzmann transport, 2 runs (8 atoms, 8 bands): 1.8 min (5,277 irreducible k-points) and 14 min (14,280 irreducible k-points) on 32 vCPUs (AMD EPYC).", "Together these used 11 vCPU-hours."]}}